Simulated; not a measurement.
{"formula": "Sr2Au6SnSi", "space_group": "Pmmn", "property": "Bader charges", "method": {"name": "r²SCAN, with Bader's analysis of the density", "program": "our DFT code", "known_error": "In our tests on over 100 crystals, our DFT code's and VASP's mean charges of an element differed by 0.01 e in the median, and by about 0.3 e at most, in perchlorates, where our DFT code's match a calculation with all the electrons."}, "notes": ["Sites are numbered by element in the order of the structure's list, and are given only where an element's atoms differ by 0.05 e or more.", "A Bader charge is not an oxidation state: in a salt it's usually smaller, and in an alloy it also counts how the atoms share the space.", "Our own script averages the atoms' charges, and gives any maximum of the density on a bond between two like atoms of a non-metal or metalloid to those atoms.", "Electrons between the atoms, as in an electride, count as an atom's unless the density has a maximum there.", "The values leave out spin–orbit coupling."], "structure": {"origin_choice": 2, "cell": {"a": 7.017, "b": 9.274, "c": 7.271}, "sites": [["Sr", "4e", 0.25, 0.5207, 0.2276], ["Au", "4e", 0.25, 0.5042, 0.7155], ["Au", "4f", 0.0566, 0.25, 0.5466], ["Au", "4f", 0.5492, 0.25, 0.1184], ["Sn", "2a", 0.25, 0.25, 0.8978], ["Si", "2b", 0.25, 0.75, 0.5837]], "relaxed_in": "r²SCAN", "starting_structure": "a calculated one from the Alexandria database"}, "values": {"mean_charges_e": {"Sr": 1.51, "Au": -0.76, "Sn": 0.54, "Si": 1.03}, "charges_of_unlike_sites_e": {"Au1": -0.68, "Au2": -0.85, "Au3": -0.76}, "mean_basin_volumes_Å3": {"Sr": 20.1, "Au": 27.3, "Sn": 20.8, "Si": 11.6}}, "ground_state": {"method": "r²SCAN", "program": "our DFT code", "energy_above_hull_meV_per_atom": 44, "magnetic_order": "none"}, "run_times": {"this_property": ["Our DFT code, r²SCAN single point with Bader charges (20 atoms, 200 k-points): 44 s on 16 vCPUs (Intel Xeon)."]}}